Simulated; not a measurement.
{"formula": "(NO)(IF5)(NO3)", "space_group": "P-1", "property": "refractive index and optical absorption", "method": {"name": "r²SCAN+rVV10 by independent particles, moved to HSE06's gap, without excitons, local fields, phonons or spin–orbit coupling", "program": "dft", "known_error": "In our tests on three crystals of molecules or rare-gas atoms the refractive index was 6 to 9% too high, partly because their relaxed cells are denser than the measured ones."}, "notes": ["If p, d or f levels of I form a band edge, spin–orbit coupling mixes them, which can brighten a weak or forbidden transition, though not one that parity forbids, and can shrink the spread between polarisations.", "The onsets rest on HSE06's gap, which is too narrow in such crystals, and leave out excitons, which lower a real edge and so take back much of that error, or reverse it. In our two tests, that gap lay 0.3 and 0.4 eV above the measured edge of absorption.", "Coordinates of k are in the reciprocal axes of the conventional cell."], "caution": "The crystal's structure or ground state is in some doubt; see the notes after the results.", "structure": {"cell": {"a": 4.683, "b": 7.639, "c": 9.521, "alpha": 110.79, "beta": 97.34, "gamma": 89.83}, "sites": [["N", "2i", 0.0857, 0.3718, 0.3195], ["N", "2i", 0.3919, 0.7167, 0.5196], ["I", "2i", 0.4617, 0.821, 0.2081], ["O", "2i", 0.0366, 0.3312, 0.1973], ["O", "2i", 0.1971, 0.6745, 0.4066], ["O", "2i", 0.3826, 0.6434, 0.6175], ["O", "2i", 0.4099, 0.1693, 0.4683], ["F", "2i", 0.1573, 0.6505, 0.088], ["F", "2i", 0.1712, 0.0386, 0.7276], ["F", "2i", 0.3085, 1.0028, 0.1264], ["F", "2i", 0.343, 0.3924, 0.7776], ["F", "2i", 0.3944, 0.2573, 0.9745]], "relaxed_in": "r²SCAN+rVV10", "starting_structure": "a calculated one from the Materials Project"}, "values": {"refractive_index_at_long_wavelengths": 1.75, "electronic_permittivity": 3.07, "refractive_index_at_589_nm": 1.82, "refractive_index_at_589_nm_by_polarisation": {"at 49° from a": 1.68, "at 25° from c": 1.78, "at 43° from a": 1.99}, "birefringence_at_long_wavelengths": 0.266, "birefringence_at_589_nm": 0.311, "abbe_number": 12, "onset_of_direct_absorption_at_1_per_μm_eV": 3.29, "onset_above_band_gap_eV": 0.03, "onset_of_direct_absorption_at_10_per_μm_eV": 3.32, "direct_absorption_at_589_nm_per_μm": 0, "efficiency_of_an_ideal_solar_cell_0.5_μm_thick_by_direct_absorption_percent": 2.3}, "ground_state": {"method": "r²SCAN+rVV10", "program": "dft", "energy_above_hull_meV_per_atom": 27, "magnetic_order": "none"}, "notes_on_the_results": {"notes": ["Every transition is moved up by 1.26 eV, which makes the least direct gap 3.29 eV, as in HSE06. The band gap in HSE06 is 3.26 eV, and without phonons nothing is absorbed between the two.", "The transition across r²SCAN+rVV10's least direct gap, at the zone-boundary point k = (0.5, 0, −0.5), is forbidden or nearly so: its Kane energy 2|p|²/m is under 0.01 eV. No transition at that point up to 3.0 eV higher has a mean Kane energy of 1 eV. But absorption is strong just above that gap, so the transition across the least direct gap doesn't describe the edge.", "Some polarisation reaches 1 per μm at 3.29 eV, and at 3.44 eV all of them do, a spread of 0.15 eV. The first polarisation lies at 17° from a and the last at 53° from c, 87° apart.", "Up to 10 eV, the mean ε₂, smoothed by 0.1 eV, has 5 peaks, of which the lowest in energy and the most prominent are 2.6 at 3.7 eV, 2.3 at 5.0 eV, 4.0 at 7.1 eV and 2.9 at 8.1 eV.", "The remaining notes are on the crystal's structure and ground state.", "In our tests on crystals of molecules, so narrow a gap in r²SCAN+rVV10 was typically 25 to 40% narrower than HSE06's, which may itself be too narrow."]}, "run_times": {"this_property": ["HSE06 single point with band energies (24 atoms, 30 k-points, bands at 6 k-points): 25 s on 16 vCPUs (AMD EPYC).", "r²SCAN+rVV10 single point with independent-particle optics (24 atoms, 60 k-points, 30-point k-mesh for the optics, 156 bands, k·p interpolation between the k-points): 28 s on 16 vCPUs (AMD EPYC).", "r²SCAN+rVV10 single point with independent-particle optics (24 atoms, 60 k-points, 1 k-point for the optics, 34 empty bands): 21 s on 16 vCPUs (AMD EPYC).", "Together these used 20 vCPU-minutes."]}}